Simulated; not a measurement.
{"formula": "SrCa2Rh3O8", "space_group": "R3m", "property": "electric field gradients and quadrupole couplings", "method": {"name": "r²SCAN", "program": "dft", "known_error": "In our tests on 74 crystals, none a known magnet or with a U, 83 quadrupole couplings lay typically 10% from the measured ones, but small ones can be far off, and in four salts with nearly degenerate d orbitals Fe's Mössbauer splittings were mostly 1.6 to 3 times too large."}, "notes": ["The gradients are for atoms at rest. Vzz is the tensor's principal value of largest size. A coupling is the size of eQVzz/h, for the isotope's tabulated quadrupole moment Q (Stone, IAEA, INDC(NDS)-0833, 2021). A site's number counts its element's sites in the structure's order.", "The gradients are those of the magnetic state, whose order, uneven filling of the orbitals or slight distortion can give a site a gradient or an asymmetry that the structure's symmetry forbids. Where it makes a site's atoms differ, the largest is given. An NQR line leaves out the hyperfine field of that order, which would split it.", "The remaining notes are on the crystal's structure and ground state.", "Without a U, r²SCAN can turn an insulating oxide or halide with moments into a metal.", "r²SCAN can give a metal moments that are too large, or that the real one lacks, and can choose the wrong order."], "caution": "Some of these results are doubtful; see the notes after them.", "values": {"sites": {"Sr": {"Vzz_1e21_V_per_m2": -3.09, "asymmetry": 0.0, "isotope": "87Sr", "quadrupole_coupling_size_MHz": 22.8, "highest_NQR_line_MHz": 3.8}, "Ca1": {"Vzz_1e21_V_per_m2": -0.11, "asymmetry": 0.0, "isotope": "43Ca", "quadrupole_coupling_size_MHz": 0.106, "highest_NQR_line_MHz": 0.023}, "Ca2": {"Vzz_1e21_V_per_m2": -4.61, "asymmetry": 0.0, "isotope": "43Ca", "quadrupole_coupling_size_MHz": 4.55, "highest_NQR_line_MHz": 0.975}, "Rh": {"Vzz_1e21_V_per_m2": 3.73, "asymmetry": 0.23}, "O1": {"Vzz_1e21_V_per_m2": -5.3, "asymmetry": 0.0, "Vzz_axis": "along c (towards a neighbouring Ca)", "isotope": "17O", "quadrupole_coupling_size_MHz": 3.28, "highest_NQR_line_MHz": 0.985}, "O2": {"Vzz_1e21_V_per_m2": -7.06, "asymmetry": 0.0, "Vzz_axis": "along c", "isotope": "17O", "quadrupole_coupling_size_MHz": 4.37, "highest_NQR_line_MHz": 1.31}, "O3": {"Vzz_1e21_V_per_m2": -8.59, "asymmetry": 0.86, "Vzz_axis": "at 84° to its shortest bond (to Rh)", "isotope": "17O", "quadrupole_coupling_size_MHz": 5.32, "highest_NQR_line_MHz": 1.44}, "O4": {"Vzz_1e21_V_per_m2": -7.87, "asymmetry": 0.78, "Vzz_axis": "at 86° to its shortest bond (to Rh)", "isotope": "17O", "quadrupole_coupling_size_MHz": 4.87, "highest_NQR_line_MHz": 1.34}}}, "structure": {"cell": {"a": 6.416, "c": 15.828}, "sites": [["Sr", "3a", 0, 0, 0], ["Ca", "3a", 0, 0, 0.24], ["Ca", "3a", 0, 0, 0.6196], ["Rh", "9b", 0.1675, 0.8325, 0.4545], ["O", "3a", 0, 0, 0.3899], ["O", "3a", 0, 0, 0.849], ["O", "9b", 0.1444, 0.8556, 0.7231], ["O", "9b", 0.1831, 0.8169, 0.187]], "relaxed_in": "r²SCAN", "starting_structure": "a calculated one from the Alexandria database"}, "ground_state": {"method": "r²SCAN", "program": "dft", "energy_above_hull_meV_per_atom": 86, "magnetic_order": "antiferromagnetic", "kind_of_order_is_decided_in_this_method": false}, "notes_on_the_results": {"notes": ["By Löwdin's projections, O2's p orbital along the axis of Vzz holds 1.72 electrons, and the two across it 1.58 each on average; O3's p orbital along the axis of Vzz holds 1.76 electrons, and the two across it 1.58 each on average; O4's p orbital along the axis of Vzz holds 1.76 electrons, and the two across it 1.60 each on average. These counts move charge from anions to cations, so they compare only between sites with like neighbours, and to about 0.03 electron. In our tests an imbalance of under 0.2 electron followed the gradient poorly.", "At Sr, Ca1, Ca2 and Rh, a coarser mesh of k-points may change the gradient by up to a quarter, or by 0.04 × 10²¹ V/m² where it is small.", "Where the asymmetry is near 1, Vzz's sign and axis say little.", "The remaining notes are on the crystal's structure and ground state.", "The magnetic order is undecided, since the lowest states are too close to rank with confidence."]}, "run_times": {"this_property": ["r²SCAN single point with electric field gradients, 2 runs (28 atoms, spin-polarised): 38 s (196 k-points) and 45 s (256 k-points) on 16 vCPUs (AMD EPYC).", "r²SCAN single point (28 atoms, 256 k-points, spin-polarised): 56 s on 16 vCPUs (AMD EPYC).", "Together these used 37 vCPU-minutes."]}}